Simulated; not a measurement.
{"series": "Ir adatoms on Rh(111), under strain", "what_changes": "the biaxial strain", "about": "These values are gathered from the members' own records, and the series may have further members that aren't given here. A pair of members is compared in the methods that have both. The methods disagree on it if two put it in opposite orders, each by more than any stated margin, and it's otherwise too close to tell if one is within that margin. Signs are counted likewise. A percentage is null where the mean size is within the margin. Agreement between methods doesn't show that they're right.", "quantities": [{"quantity": "barrier for hopping, in the easiest direction, in eV", "methods_and_checks": [{"for": ["3% of biaxial compression", "1.5% of biaxial compression", "1.5% of biaxial tension", "3% of biaxial tension"], "about": "Plane-wave PAW in the DFT code. Sites and paths were searched on a learned potential that was corrected to each member's first method, and were converged in every semilocal one, while any hybrid's values are single points. A barrier for hopping is the highest saddle on the lowest route that was found from the adatom's lowest site to a copy of it, less that site's energy. On flat faces, mostly of metals, r²SCAN+rVV10's barriers have a median error of 26% against 87 measurements, which misses our mark of 20%. No strained, capped, alloyed or partly covered metal was among them."}, {"for": ["no strain"], "about": "Plane-wave PAW in the DFT code. Sites and paths were searched on a learned potential that was corrected to each member's first method, and were converged in every semilocal one, while any hybrid's values are single points. A barrier for hopping is the highest saddle on the lowest route that was found from the adatom's lowest site to a copy of it, less that site's energy. On flat faces, mostly of metals, r²SCAN+rVV10's barriers have a median error of 26% against 87 measurements, which misses our mark of 20%."}], "members": [{"member": "3% of biaxial compression", "note": "Its own record lists a doubt.", "PBEsol": 0.224, "r²SCAN+rVV10": 0.181, "RPBE": 0.205}, {"member": "1.5% of biaxial compression", "note": "Its own record lists a doubt.", "PBEsol": 0.221, "r²SCAN+rVV10": 0.168, "RPBE": 0.193}, {"member": "no strain", "note": "Its own record lists a doubt.", "PBEsol": 0.222, "r²SCAN+rVV10": 0.197, "RPBE": 0.204}, {"member": "1.5% of biaxial tension", "note": "Its own record lists a doubt.", "PBEsol": 0.32, "r²SCAN+rVV10": 0.228, "RPBE": 0.26}, {"member": "3% of biaxial tension", "note": "Its own record lists a doubt.", "PBEsol": 0.494, "r²SCAN+rVV10": 0.255, "RPBE": 0.403}], "agreement": {"margin": 0.02, "all methods": {"on_each_member's_sign": {"agree": 5, "disagree": 0}, "on_each_pair's_order": {"agree": 7, "disagree": 0, "too_close_to_tell": 3}}, "r²SCAN+rVV10 against PBEsol": {"on_each_member's_sign": {"agree": 5, "disagree": 0}, "on_each_pair's_order": {"agree": 7, "disagree": 0, "too_close_to_tell": 3}, "mean_difference": -0.0904, "mean_absolute_difference_as_percent_of_the_mean_size": 30.5, "mean_absolute_difference_in_changes_between_members_as_percent_of_their_mean_size": 74.1}, "RPBE against PBEsol": {"on_each_member's_sign": {"agree": 5, "disagree": 0}, "on_each_pair's_order": {"agree": 7, "disagree": 0, "too_close_to_tell": 3}, "mean_difference": -0.0432, "mean_absolute_difference_as_percent_of_the_mean_size": 14.6, "mean_absolute_difference_in_changes_between_members_as_percent_of_their_mean_size": 29.0}}}, {"quantity": "adsorption energy, in eV", "methods_and_checks": ["Plane-wave PAW in the DFT code. Sites and paths were searched on a learned potential that was corrected to each member's first method, and were converged in every semilocal one, while any hybrid's values are single points. An adsorption energy is from the clean slab and the free atom, and is negative where the atom binds. Against 26 measured adsorption energies of metal atoms, nearly all on metals, r²SCAN+rVV10's median error is 26% (0.53 eV; always guessing the measured median gives 15%), and it binds too strongly in 21. That misses our mark of 10%."], "members": [{"member": "3% of biaxial compression", "note": "Its own record lists a doubt.", "PBEsol": -5.749, "r²SCAN+rVV10": -5.051, "RPBE": -4.381}, {"member": "1.5% of biaxial compression", "note": "Its own record lists a doubt.", "PBEsol": -5.79, "r²SCAN+rVV10": -5.073, "RPBE": -4.395}, {"member": "no strain", "note": "Its own record lists a doubt.", "PBEsol": -5.854, "r²SCAN+rVV10": -5.158, "RPBE": -4.447}, {"member": "1.5% of biaxial tension", "note": "Its own record lists a doubt.", "PBEsol": -6.035, "r²SCAN+rVV10": -5.272, "RPBE": -4.569}, {"member": "3% of biaxial tension", "note": "Its own record lists a doubt.", "PBEsol": -6.314, "r²SCAN+rVV10": -5.402, "RPBE": -4.795}], "agreement": {"margin": 0.02, "all methods": {"on_each_member's_sign": {"agree": 5, "disagree": 0}, "on_each_pair's_order": {"agree": 9, "disagree": 0, "too_close_to_tell": 1}}, "r²SCAN+rVV10 against PBEsol": {"on_each_member's_sign": {"agree": 5, "disagree": 0}, "on_each_pair's_order": {"agree": 10, "disagree": 0}, "mean_difference": 0.757, "mean_absolute_difference_as_percent_of_the_mean_size": 12.7, "mean_absolute_difference_in_changes_between_members_as_percent_of_their_mean_size": 36.1}, "RPBE against PBEsol": {"on_each_member's_sign": {"agree": 5, "disagree": 0}, "on_each_pair's_order": {"agree": 9, "disagree": 0, "too_close_to_tell": 1}, "mean_difference": 1.43, "mean_absolute_difference_as_percent_of_the_mean_size": 24.1, "mean_absolute_difference_in_changes_between_members_as_percent_of_their_mean_size": 27.1}}}]}